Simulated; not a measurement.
{"formula": "Fe2Rh2Pt5", "space_group": "Fmmm", "property": "relaxed structure and formation energy", "method": {"name": "r²SCAN", "program": "our DFT code", "known_error": "On magnetic metals in our tests, it missed measured formation enthalpies by 0.08 eV per atom and volumes by 2% on average. Its competing phases and elements may have used any of our builds. Put on one zero, their energies agreed within 0.13 meV per atom in nine of ten, but about one magnetic run in fifty ended in another state."}, "notes": ["A learned potential took the relaxation's first steps, and DFT finished it. No distortion of lower symmetry was looked for, except any that an order of spins or orbitals brings, so the crystal may be unstable against one.", "The values with spin–orbit coupling rest on a further run, with no atom moved and the spins started along c. All the others leave it out. In our tests on six compounds, our DFT code and VASP differed by 0.01 eV per atom on average in the coupling's effect on the formation energy.", "The hull is built from a list of measured and predicted phases of these elements, in the same method. Most of those were relaxed by a learned potential and then loosely by DFT, which in a few left the potential's cell as it was.", "In our tests the cohesive energies of 22 transition metals missed by 0.4 eV per atom on average, and a compound carries its elements' errors in proportion.", "The states at the Fermi level are averaged over about 0.1 eV.", "A label such as Pt1 counts that element's sites, in the structure's order.", "The formation energy is relative to ferromagnetic bcc Fe, fcc Rh and fcc Pt.", "Our list of phases has no other structure of this formula, so none was compared.", "r²SCAN puts the magnetic metals Cr, Fe and Co too low in energy beside many of their compounds, so one that has been made can seem unstable, most of all where that element is among its competing phases. In our tests, the formation energies of CoSb, Co₂P, Zr₂Co, HfCo₂, FeGe, FeSi and Cr₃Si lay about 0.1 to 0.2 eV per atom above measured ones, but those of Pt's alloys with Cr or Fe (CrPt₃, FePt, FePt₃ and Fe₃Pt) lay about as far below.", "r²SCAN can give a metal moments that are too large, or that the real one lacks, and can choose the wrong order."], "structure": {"cell": {"a": 3.904, "b": 11.352, "c": 11.727}, "sites": [["Fe", "8i", 0, 0, 0.341], ["Rh", "8h", 0, 0.3337, 0], ["Pt", "4a", 0, 0, 0], ["Pt", "16m", 0, 0.159, 0.1687]], "relaxed_in": "r²SCAN", "before_relaxation": {"source": "a calculated one from the Alexandria database", "space_group": "Fmmm", "cell": {"a": 3.912, "b": 11.542, "c": 11.726}, "sites": [["Fe", "8i", 0, 0, 0.3385], ["Rh", "8h", 0, 0.3341, 0], ["Pt", "4a", 0, 0, 0], ["Pt", "16m", 0, 0.1595, 0.1683]]}}, "values": {"formation_energy_eV_per_atom": -0.225, "energy_above_hull_meV_per_atom": 27, "cohesive_energy_eV_per_atom": 5.63, "band_gap_eV": 0.0, "states_at_fermi_level_per_eV_per_atom": 0.69, "unenhanced_sommerfeld_coefficient_mJ_per_K2_per_mol_of_atoms": 1.62, "density_g_per_cm3": 16.53, "volume_Å3_per_atom": 14.44, "magnetic_order": "ferromagnetic", "kind_of_order_is_decided_in_this_method": true, "net_moment_μB_per_formula_unit": 9.83, "formation_energy_with_spin_orbit_eV_per_atom": -0.214, "band_gap_with_spin_orbit_eV": 0.0, "states_at_fermi_level_with_spin_orbit_per_eV_per_atom": 0.71, "dimensions_of_bonding": 3, "is_polar": false, "nearest_neighbours_Å": {"Fe–Rh": 2.65, "Fe–Pt": 2.66, "Pt–Pt": 2.68}, "neighbours": {"Fe": "2 Rh at 2.65 Å, 8 Pt (4 at 2.66, 2 at 2.70 and 2 at 2.71 Å) and 2 Fe at 2.89 Å [cuboctahedron]", "Rh": "2 Fe at 2.65 Å, 8 Pt (2 at 2.72, 4 at 2.78 and 2 at 2.80 Å) and 2 Rh at 2.72 Å [cuboctahedron]", "Pt1": "4 Pt at 2.68 Å, 4 Fe at 2.70 Å and 4 Rh at 2.72 Å [cuboctahedron]", "Pt2": "3 Fe (2 at 2.66 and 1 at 2.71 Å), 6 Pt at 2.68 to 2.84 Å and 3 Rh (2 at 2.78 and 1 at 2.80 Å) [cuboctahedron]"}, "lowest_mixture_of_other_formulas": [{"formula": "FePt3", "space_group": "Pm-3m", "share_of_atoms": 0.444, "formation_energy_eV_per_atom": -0.297, "structure_is_from": "the Materials Project"}, {"formula": "FeRhPt2", "space_group": "P4/mmm", "share_of_atoms": 0.444, "formation_energy_eV_per_atom": -0.27, "structure_is_from": "OQMD"}, {"formula": "Rh", "share_of_atoms": 0.111}], "energy_above_that_mixture_meV_per_atom": 27}, "run_times": {"relaxation_and_ground_state": ["The learned potential PET-OMat, first guess at the structure, which DFT may not use (9 atoms): 8 s on 4 vCPUs (Intel Xeon).", "Our DFT code, r²SCAN single point, 6 runs (9 atoms): from 10 s (81 k-points, spin-polarised) to 34 s (375 k-points, spin-polarised, light settings) on 4 vCPUs (AMD EPYC), summing to 2.1 min.", "Our DFT code, r²SCAN single point, 13 runs (spin-polarised): from 10 s (18 atoms, 160 k-points, light settings) to 92 s (36 atoms, 324 k-points) on 16 vCPUs (AMD EPYC), summing to 6.1 min.", "Our DFT code, r²SCAN relaxation, 7 runs (spin-polarised): from 17 s (9 atoms, 375 k-points, 7 steps) to 65 s (18 atoms, 648 k-points, 3 steps) on 16 vCPUs (AMD EPYC), summing to 4.3 min.", "Our DFT code, r²SCAN single point (9 atoms, 375 k-points, spin-polarised, light settings): 64 s on 4 vCPUs (AMD EPYC).", "Our DFT code, r²SCAN single point with band energies (9 atoms, 1,296 k-points, bands at 259 k-points, spin-polarised): 34 s on 16 vCPUs (AMD EPYC).", "Our DFT code, r²SCAN single point with density of states (9 atoms, 192 k-points, 1,536-point k-mesh for the density of states, spin-polarised): 12 s on 16 vCPUs (AMD EPYC).", "Our DFT code, r²SCAN+SOC single point with density of states (9 atoms, 192 k-points, 1,536-point k-mesh for the density of states): 54 s on 16 vCPUs (AMD EPYC).", "Together these used 3.4 vCPU-hours."]}}